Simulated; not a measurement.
{"formula": "YAlGeO5", "space_group": "Pbam", "property": "refractive index and optical absorption", "method": {"name": "r²SCAN by independent particles, moved to HSE06's gap, without excitons, local fields, phonons or spin–orbit coupling", "program": "dft", "known_error": "In our tests on 54 crystals with direct gaps over 1.2 eV, it missed the refractive index measured below the gap by 3% on average, while Abbe numbers were about a quarter too high, and absorption near the edge was often only half the measured."}, "notes": ["The remaining notes are on the crystal's structure and ground state.", "The gap in r²SCAN is typically 20 to 30% too narrow, by our tests."], "values": {"refractive_index_at_long_wavelengths": 1.85, "electronic_permittivity": 3.43, "refractive_index_at_589_nm": 1.87, "refractive_index_at_589_nm_by_polarisation": {"along a": 1.85, "along b": 1.9, "along c": 1.87}, "birefringence_at_long_wavelengths": 0.044, "birefringence_at_589_nm": 0.047, "abbe_number": 57, "onset_of_direct_absorption_at_1_per_μm_eV": 5.99, "onset_above_band_gap_eV": 0.04, "onset_of_direct_absorption_at_10_per_μm_eV": 6.74, "direct_absorption_at_589_nm_per_μm": 0, "efficiency_of_an_ideal_solar_cell_0.5_μm_thick_by_direct_absorption_percent": 0.0}, "structure": {"cell": {"a": 7.242, "b": 8.335, "c": 5.611}, "sites": [["Y", "4g", 0.1427, 0.3261, 0], ["Al", "4e", 0, 0, 0.2497], ["Ge", "4h", 0.1194, 0.6441, 0.5], ["O", "4f", 0, 0.5, 0.2861], ["O", "4g", 0.1614, 0.0534, 0], ["O", "4h", 0.1542, 0.0693, 0.5], ["O", "8i", 0.1058, 0.7875, 0.2545]], "relaxed_in": "r²SCAN", "starting_structure": "a calculated one from the Materials Project"}, "ground_state": {"method": "r²SCAN", "program": "dft", "energy_above_hull_meV_per_atom": 0, "magnetic_order": "none"}, "notes_on_the_results": {"notes": ["Every transition is moved up by 1.12 eV, which makes the least direct gap 5.95 eV, as in HSE06. That is also its band gap.", "The transition across r²SCAN's least direct gap, at Γ, is allowed: its Kane energy 2|p|²/m is 3.62 eV, as a mean over polarisations (4.2 along a, 6.7 along b and 0.00 along c). That is summed over the 2 transitions within about 0.03 eV of the lowest.", "Some polarisation reaches 1 per μm at 5.97 eV, and at 6.20 eV all of them do, a spread of 0.24 eV. By axis, it is first reached at 5.97 eV along a, 5.98 eV along b and 6.20 eV along c.", "Up to 13 eV, the mean ε₂, smoothed, has a peak of 5.3 at 10.8 eV.", "The onsets share the error of HSE06's gap. In our tests on crystals other than halides to which it gave 4 to 6 eV, HSE06 missed 14 measured band gaps by 0.4 eV on average, nearly always too narrow, and 28 edges of absorption by as much, either way."]}, "run_times": {"this_property": ["HSE06 single point with band energies (32 atoms, 16 k-points, bands at 1 k-point): 24 s on 16 vCPUs (AMD EPYC).", "r²SCAN single point with independent-particle optics, 2 runs (32 atoms, 48 k-points): 23 s (1 k-point for the optics, 74 empty bands) and 7.9 min (101 empty bands) on 4 vCPUs (AMD EPYC).", "Together these used 40 vCPU-minutes."]}}